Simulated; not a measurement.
{"formula": "Bi2O3", "space_group": "Fdd2", "property": "refractive index and optical absorption", "method": {"name": "r²SCAN with spin–orbit coupling, by independent particles, with the shift that would give HSE06's gap without the coupling, and without excitons, local fields or phonons", "program": "dft", "known_error": "In our tests it missed 15 measured gaps of compounds of Tl, Pb or Bi by 0.4 eV on average, mostly too low, and eight refractive indices were 4% too high."}, "notes": ["Each transition is smeared by 0.1 eV, which limits how well an onset is placed.", "The remaining notes are on the crystal's structure and ground state.", "With spin–orbit coupling a gap in r²SCAN is usually too narrow, so it needn't be nearer the real one than the gap without."], "values": {"refractive_index_at_long_wavelengths": 2.5, "electronic_permittivity": 6.27, "refractive_index_at_589_nm": 2.72, "refractive_index_at_589_nm_by_polarisation": {"along a": 2.73, "along b": 2.85, "along c": 2.57}, "birefringence_at_long_wavelengths": 0.185, "birefringence_at_589_nm": 0.283, "abbe_number": 7.7, "onset_of_direct_absorption_at_1_per_μm_eV": 2.85, "onset_above_band_gap_eV": 0.29, "onset_of_direct_absorption_at_10_per_μm_eV": 3.12, "direct_absorption_at_589_nm_per_μm": 0, "efficiency_of_an_ideal_solar_cell_0.5_μm_thick_by_direct_absorption_percent": 5.8}, "measured": ["Measured on Bi2O3 (P21/c): refractive index 2.45 (at 589 nm).", "Measured on Bi2O3 (cubic): refractive index 2.42 (at 589 nm).", "Measured on Bi2O3 (P21/c): refractive index 2.48 (at 580 nm).", "Measured on Bi2O3 (monoclinic, P21/c): refractive index 2.45 (at 589 nm, only one index listed)."], "structure": {"cell": {"a": 8.197, "b": 9.986, "c": 8.653}, "sites": [["Bi", "16b", 0.0257, 0.2089, 0], ["O", "8a", 0, 0, 0.1175], ["O", "16b", 0.0354, 0.135, 0.7618]], "relaxed_in": "r²SCAN", "starting_structure": "a calculated one from the Alexandria database"}, "ground_state": {"method": "r²SCAN", "program": "dft", "energy_above_hull_meV_per_atom": 151, "magnetic_order": "none"}, "notes_on_the_results": {"notes": ["Every transition is moved up by 0.61 eV, which without the coupling would make the least direct gap 3.44 eV, as in HSE06. The coupling narrows r²SCAN's least direct gap by 0.66 eV, to 2.18 eV, which the shift makes 2.79 eV. It narrows r²SCAN's band gap by 0.37 eV, and the same change turns the 2.93 eV in HSE06 into 2.56 eV.", "The polarisations' onsets lie close together: their spread, from where one reaches 1 per μm to where all do, is 0.03 eV.", "Up to 10 eV, the mean ε₂, smoothed by 0.1 eV, has peaks of 6.7 at 3.9 eV, 7.2 at 4.9 eV, 6.4 at 6.0 eV and 6.3 at 7.3 eV.", "Sunlight (AM1.5G) offers 5.5 mA/cm² above the band gap of 2.56 eV, of which a film 500 nm thick on a mirror, with no reflection at its front, absorbs 2.8 by direct transitions. With only the radiative loss of a perfect absorber with that gap, a film's efficiency would be 5.8%.", "Without the coupling, by the same functional and shift, absorption would reach 1 per μm at 3.44 eV, which is 0.51 eV above its band gap of 2.93 eV; the index at 589 nm would be 2.57; the Abbe number would be 12.0; a film's efficiency would be 1.2%.", "The remaining notes are on the crystal's structure and ground state.", "The crystal lies 151 meV per atom above another structure of this formula, a measured one (COD 1526458) in space group P2_1/c.", "Without spin–orbit coupling, a wide gap in r²SCAN of an oxide of Bi is typically within about 10% of the measured edge of absorption."]}, "run_times": {"this_property": ["r²SCAN single point (10 atoms, 4×4×4 k-mesh): 10 s on 4 vCPUs (Intel Xeon).", "HSE06 single point with band energies (10 atoms, 4×4×4 k-mesh, bands at 3 k-points): 24 s on 16 vCPUs (Intel Xeon).", "r²SCAN+SOC single point with band energies (10 atoms, 4×4×4 k-mesh, with a search for the band edges over many further k-points): 9 s on 16 vCPUs (Intel Xeon).", "r²SCAN+SOC single point with independent-particle optics (10 atoms, 105 k-points, 6,720-point k-mesh for the optics, 168 bands): 16 min on 16 vCPUs (Intel Xeon).", "r²SCAN single point with independent-particle optics (10 atoms, 105 k-points, 6,720-point k-mesh for the optics, 84 bands): 2.3 min on 16 vCPUs (Intel Xeon).", "r²SCAN single point with independent-particle optics (10 atoms, 5×5×5 k-mesh, 84 bands, k·p interpolation between the k-points): 58 s on 4 vCPUs (Intel Xeon).", "Together these used 5.1 vCPU-hours."]}}